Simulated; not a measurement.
{"formula": "AmPt", "space_group": "Cmcm", "property": "plasma frequency and Fermi velocity", "method": {"name": "r²SCAN", "program": "The DFT code and BoltzTraP2 26.3.1", "known_error": "In our tests on 28 metals, its plasma frequencies missed the measured ones by 13% in the median and were mostly too high, most of all in the magnets Fe and FeSn, at 1.7 and 2.6 times the measured."}, "notes": ["BoltzTraP2 interpolated the bands from 342 irreducible k-points. The sums over the Fermi surface are at 300 K, without spin–orbit coupling. The plasma frequency is Drude's, unscreened. All electrons are taken to have one mean free path λ, which isn't calculated. Correlations that make electrons heavier are left out.", "In reality an actinide's 5f bands are much changed by spin–orbit coupling and by correlation, which are left out, so these figures are only a rough guide wherever those bands reach the Fermi level.", "These are the figures of the magnetic order that is given, and can change much with that order.", "The remaining notes are on the crystal's structure and ground state.", "Nearly all the compounds of Am from which the hull is built are copies of like elements' compounds, so a missing competing phase is likelier than usual.", "A partly filled 5f shell has several states in r²SCAN, and a calculation can end in one that is up to 0.1 eV per atom above the lowest, with another gap and another ranking of the magnetic orders. In our tests, r²SCAN's volumes for metals with moments on americium ran from 4 to 15% too large. In our tests against measurement, r²SCAN bound trivalent americium too weakly, by about 0.8 eV for each Am atom, and tetravalent by 0.4. So it can make americium divalent where it really isn't.", "The ground state's moments on americium are the spins alone, without the orbital moments that spin–orbit coupling brings. In trivalent americium, the usual kind, the orbital moment cancels the spin, so americium may really have no moment.", "DFT can miss strong correlation in the 5f bands of americium, so the real states at the Fermi level may be quite different.", "r²SCAN can give a metal moments that are too large, or that the real one lacks, and can choose the wrong order."], "structure": {"cell": {"a": 3.989, "b": 10.956, "c": 4.317}, "sites": [["Am", "4c", 0, 0.1404, 0.25], ["Pt", "4c", 0, 0.415, 0.25]], "relaxed_in": "r²SCAN", "starting_structure": "a guess, made by putting other elements into another crystal's structure, with its cell estimated from like compounds, by learned potentials and a fit to DFT's volumes"}, "values": {"plasma_frequency_eV": 3.31, "rms_fermi_velocity_1e5_m_per_s": 2.76, "resistivity_times_mean_free_path_1e-16_ohm_m2": 18.4, "lowest_plasma_frequency_eV": 3.06, "highest_plasma_frequency_eV": 3.67, "resistivity_times_mean_free_path_along_best_axis_1e-16_ohm_m2": 14.7, "resistivity_times_mean_free_path_along_worst_axis_1e-16_ohm_m2": 21.7, "spin_polarisation_of_current_percent": -46}, "ground_state": {"method": "r²SCAN", "program": "dft", "energy_above_hull_meV_per_atom": 0, "magnetic_order": "ferromagnetic"}, "notes_on_the_results": {"notes": ["The plasma frequency is 3.67 eV along c, 3.16 along b and 3.06 along a, with a root mean square of 3.31.", "The resistivity times λ is 14.7 × 10⁻¹⁶ Ω m² along c, 20.4 along b and 21.7 along a, with a harmonic mean of 18.4.", "The mean plasma frequency is 1.72 eV for the majority spin and 2.82 eV for the minority spin, which add in squares. In these sums the two spins have 1.18 and 0.12 states per eV and atom, with root-mean-square velocities of 1.51 and 7.76 × 10⁵ m/s. With one relaxation time, the current's spin polarisation is 46%, in favour of the minority spin."]}, "run_times": {"this_property": ["r²SCAN single point with band energies, 3 runs (4 atoms, 2,304 k-points, spin-polarised): from 62 s (bands at 320 k-points) to 82 s (bands at 150 k-points) on 16 vCPUs (Intel Xeon), summing to 3.6 min.", "BoltzTraP2, band interpolation and Boltzmann transport, 2 runs (4 atoms, 13 bands): 29 s (150 irreducible k-points) and 30 s (342 irreducible k-points) on 4 vCPUs (AMD EPYC).", "Together these used 62 vCPU-minutes."]}}